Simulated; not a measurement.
{"formula": "Tl2ScPaSe4", "space_group": "P2/m", "property": "relaxed structure and formation energy", "method": {"name": "r²SCAN+rVV10", "program": "dft", "known_error": "On compounds of Pa to Cm in our tests, with or without rVV10, it missed over 50 measured formation enthalpies by 0.07 to 0.08 eV per atom and 147 volumes by 2.2% on average. Its competing phases and elements may have used any of our builds. Put on one zero, their energies agreed within 0.13 meV per atom in nine of ten, but about one magnetic run in fifty ended in another state."}, "notes": ["The values with spin–orbit coupling rest on a further run, with no atom moved and the spins started along c. All the others leave it out. With Pa to Cm we haven't tested the coupling's effect on the formation energy against measurement, and it can differ much between functionals and between programs.", "The hull is built from a list of measured and predicted phases of these elements, in the same method. Most of those were relaxed by a learned potential and then loosely by DFT, which in a few left the potential's cell as it was.", "In our tests the cohesive energies of 22 transition metals missed by 0.4 eV per atom on average, and a compound carries its elements' errors in proportion.", "In our tests the cohesive energies of Th to Cm missed by up to 1 eV per atom.", "Without spin–orbit coupling, which lowers free atoms of Tl, Pb, Bi and Po, the cohesive energy is too high.", "The states at the Fermi level are averaged over about 0.1 eV.", "A label such as Tl1 counts that element's sites, in the structure's order.", "Our list of phases has no other structure of this formula, so none was compared.", "Few compounds of Pa have been made, so a missing competing phase is likelier than usual.", "A partly filled 5f shell has several states in r²SCAN, and a calculation can end in one that is up to 0.1 eV per atom above the lowest, with another gap and another ranking of the magnetic orders.", "The moments on protactinium are the spins alone, without the orbital moment, which opposes the spin and is usually as large or larger. The real moments on protactinium, and their order, may be quite different, or they may vanish.", "Protactinium has no stable isotope, so this crystal is radioactive.", "r²SCAN puts the filled 5f levels of protactinium too high and the empty ones too low, which can close a gap, and then makes its magnetic order unreliable.", "r²SCAN+rVV10 can give a metal moments that are too large, or that the real one lacks, and can choose the wrong order."], "caution": "Some of these results are doubtful; see the notes after them.", "values": {"formation_energy_eV_per_atom": -1.275, "energy_above_hull_meV_per_atom": 68, "cohesive_energy_eV_per_atom": 4.6, "band_gap_eV": 0.0, "states_at_fermi_level_per_eV_per_atom": 0.42, "unenhanced_sommerfeld_coefficient_mJ_per_K2_per_mol_of_atoms": 0.99, "density_g_per_cm3": 7.58, "volume_Å3_per_atom": 27.4, "magnetic_order": "ferromagnetic", "kind_of_order_is_decided_in_this_method": false, "net_moment_μB_per_formula_unit": 1.96, "formation_energy_with_spin_orbit_eV_per_atom": -1.241, "band_gap_with_spin_orbit_eV": 0.0, "states_at_fermi_level_with_spin_orbit_per_eV_per_atom": 0.53, "dimensions_of_bonding": 3, "is_polar": false, "nearest_neighbours_Å": {"Sc–Se": 2.75, "Pa–Se": 2.85, "Tl–Se": 3.23}, "neighbours": {"Tl1": "6 Se (4 at 3.23 and 2 at 3.25 Å)", "Tl2": "6 Se (2 at 3.30 and 4 at 3.37 Å) [TlSe₆ octahedron, angles 72 to 108°]", "Sc": "6 Se (4 at 2.75 and 2 at 2.76 Å) [ScSe₆ octahedron]", "Pa": "6 Se (2 at 2.85 and 4 at 2.89 Å) [PaSe₆ octahedron, angles 86 to 94°]", "Se1": "2 Sc at 2.75 Å, 1 Pa at 2.85 Å and 3 Tl (1 at 3.25 and 2 at 3.37 Å)", "Se2": "1 Sc at 2.76 Å, 2 Pa at 2.89 Å and 3 Tl (2 at 3.23 and 1 at 3.30 Å)"}, "shortest_distances_of_other_pairs_Å": {"Tl–Tl": 3.96, "Sc–Sc": 3.96, "Pa–Pa": 3.96}, "lowest_mixture_of_other_formulas": [{"formula": "TlScSe2", "space_group": "R-3m", "share_of_atoms": 0.5, "formation_energy_eV_per_atom": -1.457, "structure_is_from": "the Materials Project"}, {"formula": "PaSe2", "space_group": "Pnma", "share_of_atoms": 0.375, "formation_energy_eV_per_atom": -1.637, "structure_is_by_analogy": true}, {"formula": "Tl", "share_of_atoms": 0.125}], "energy_above_that_mixture_meV_per_atom": 68}, "structure": {"cell": {"a": 7.018, "b": 3.958, "c": 8.184, "beta": 105.33}, "sites": [["Tl", "1a", 0, 0, 0], ["Tl", "1e", 0.5, 0.5, 0], ["Sc", "1f", 0, 0.5, 0.5], ["Pa", "1g", 0.5, 0, 0.5], ["Se", "2m", 0.2192, 0, 0.6967], ["Se", "2n", 0.2503, 0.5, 0.29]], "relaxed_in": "r²SCAN+rVV10", "before_relaxation": {"source": "a calculated one from the Alexandria database", "space_group": "P2/m", "cell": {"a": 7.019, "b": 4.015, "c": 8.311, "beta": 105.41}, "sites": [["Tl", "1a", 0, 0, 0], ["Tl", "1e", 0.5, 0.5, 0], ["Sc", "1f", 0, 0.5, 0.5], ["Pa", "1g", 0.5, 0, 0.5], ["Se", "2m", 0.2199, 0, 0.6939], ["Se", "2n", 0.2552, 0.5, 0.295]]}}, "notes_on_the_results": {"notes": ["DFT reaches this structure both by itself and after a learned potential has taken the relaxation's first steps. No distortion of lower symmetry was looked for, except any that an order of spins or orbitals brings, so the crystal may be unstable against one.", "Through its 6 Se, Tl1 shares edges with 6 Tl, 4 Sc and 2 Pa, and corners with 6 Pa. Through its 6 Se, Tl2 shares edges with 6 Tl, 2 Sc and 4 Pa, and corners with 6 Sc. Through its 6 Se, Sc shares edges with 6 Tl, 2 Sc and 4 Pa, and corners with 6 Tl. Through its 6 Se, Pa shares edges with 6 Tl, 4 Sc and 2 Pa, and corners with 6 Tl.", "The formation energy is relative to hcp Tl, hcp Sc (ferromagnetic in r²SCAN+rVV10, unlike the real metal; the moments lower that metal by about 40 meV per Sc atom), tetragonal Pa and trigonal Se.", "The magnetic order is undecided, since the lowest states are too close to rank with confidence."]}, "run_times": {"relaxation_and_ground_state": ["The learned potential PET-MAD, first guess at the structure, which DFT may not use (8 atoms): 15 s on 4 vCPUs (Intel Xeon).", "r²SCAN+rVV10 single point, 3 runs (8 atoms): from 18 s (150 k-points, light settings) to 37 s (48 k-points, spin-polarised) on 4 vCPUs (Intel Xeon), summing to 79 s.", "r²SCAN+rVV10 single point, 15 runs (spin-polarised, light settings): from 6 s (8 atoms, 150 k-points) to 80 s (16 atoms, 72 k-points) on 16 vCPUs, summing to 5.6 min.", "r²SCAN+rVV10 relaxation, 7 runs (spin-polarised): from 9 s (8 atoms, 72 k-points, 5 steps) to 87 s (16 atoms, 224 k-points, 4 steps) on 16 vCPUs, summing to 5.2 min.", "r²SCAN+rVV10 single point with band energies, 2 runs (8 atoms, 448 k-points, spin-polarised): 34 s (bands at 31 k-points) and 66 s (bands at 294 k-points) on 16 vCPUs (Intel Xeon).", "r²SCAN+rVV10 single point with density of states (8 atoms, 96 k-points, 768-point k-mesh for the density of states, spin-polarised): 20 s on 16 vCPUs (Intel Xeon).", "r²SCAN+rVV10+SOC single point with density of states (8 atoms, 96 k-points, 768-point k-mesh for the density of states): 1.8 min on 16 vCPUs (Intel Xeon).", "Together these used 4.0 vCPU-hours."]}}